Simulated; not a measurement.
{"formula": "Ba2InO3I", "space_group": "P4/nmm", "property": "band gap", "method": {"name": "HSE06, without phonons or spin–orbit coupling, but for the values that name the coupling", "program": "dft", "known_error": "In our tests on 31 oxides and halides of Zn, Cd, Ga, In, Ge, Sn or Sb, HSE06's gap was nearly always narrower than the measured one, by 0.55 eV on average."}, "notes": ["The change that spin–orbit coupling makes to the gap is from HSE06 made self-consistent with it."], "values": {"band_gap_eV": 2.97, "gap_type": "direct", "valence_top_at": "Γ", "conduction_bottom_at": "Γ", "least_direct_gap_eV": 2.97, "band_gap_with_spin_orbit_eV": 2.61, "least_direct_gap_with_spin_orbit_eV": 2.61}, "structure": {"origin_choice": 2, "cell": {"a": 4.26, "c": 16.757}, "sites": [["Ba", "2c", 0.25, 0.25, 0.0845], ["Ba", "2c", 0.25, 0.25, 0.3116], ["In", "2c", 0.25, 0.25, 0.8096], ["O", "2c", 0.25, 0.25, 0.9338], ["O", "4f", 0.75, 0.25, 0.2104], ["I", "2c", 0.25, 0.25, 0.5869]], "relaxed_in": "r²SCAN+rVV10", "starting_structure": "a calculated one, made by putting other elements into a structure from the Materials Project or the Crystallography Open Database and relaxing it with the learned potential PET-OMat"}, "ground_state": {"method": "r²SCAN+rVV10", "program": "dft", "energy_above_hull_meV_per_atom": 0, "band_gap_eV": 2.37, "band_gap_with_spin_orbit_eV": 2.05, "magnetic_order": "none"}, "notes_on_the_results": {"notes": ["The valence bands are as high at Z, to within 0.01 eV."]}, "run_times": {"this_property": ["HSE06 single point with band energies, 2 runs (14 atoms): 12 s (16 k-points, bands at 1 k-point) and 21 s (36 k-points, bands at 4 k-points) on 16 vCPUs (AMD EPYC).", "HSE06+SOC single point with band energies (14 atoms, 16 k-points, bands at 1 k-point): 66 s on 16 vCPUs (AMD EPYC).", "Together these used 26 vCPU-minutes."]}}